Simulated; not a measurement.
{"formula": "VMnFe2", "space_group": "F-43m", "property": "orbital make-up of the electronic states", "method": {"name": "r²SCAN, with Löwdin's projections of the states", "program": "our DFT code", "known_error": "In our tests on 61 crystals, our DFT code and VASP agreed within 0.05 eV on a centre and 1 point on a share nine times in ten, but another choice of orbitals often changes a share by 10 to 60% of itself, and typically moves a centre by 0.1 eV, or by 0.3 for an early metal's d and 0.7 for a metal's p."}, "notes": ["Our DFT code projects the states on free atoms' orbitals, made orthogonal by Löwdin's method, and our own script averages over energy, so counts and shares are approximate.", "A shell's centre is the mean energy of the middle 80% of its filled states, over all its element's atoms, and its marks are the means around their 10% and 90% points. Its count includes its share of the bonds, so a formally empty shell has one too.", "Energies are from the Fermi level, and states are counted down to −12 eV, or −17 for V 3d. A shell may have gaps between its marks, so its centre is a mean and needn't be a level. Weight in a distant band can pull a mark far out, and the centre too.", "Densities of states are of both spins, and are converged to about 5%, except beside narrow peaks and in dips. Those at the Fermi level are averaged over about 0.1 eV, so beside a steep edge they take in its tail.", "The rest of the states lies in shells that aren't named, such as most elements' outer s, or in no orbital, as between the atoms. Most metals' empty p shells aren't projected on, so their neighbours' counts and shares take in part of that weight.", "The remaining notes are on the crystal's structure and ground state.", "r²SCAN puts the magnetic metals Cr, Fe and Co too low in energy beside many of their compounds, so one that has been made can seem unstable, most of all where that element is among its competing phases.", "r²SCAN can give a metal moments that are too large, or that the real one lacks, and can choose the wrong order."], "values": {"filled_shells": {"V 3d": {"electrons_per_atom": 3.9, "centre_eV": -2.2, "lower_mark_eV": -4.0, "upper_mark_eV": -0.7}, "Mn 3d": {"electrons_per_atom": 5.9, "centre_eV": -2.06, "lower_mark_eV": -4.0, "upper_mark_eV": -0.7}, "Fe 3d": {"electrons_per_atom": 6.8, "centre_eV": -2.4, "lower_mark_eV": -4.2, "upper_mark_eV": -0.7}}, "states_at_the_fermi_level_per_eV_per_atom": 0.64, "mean_states_per_eV_per_atom_in_ranges_from_the_fermi_level": {"−1.5 to 0 eV": 1.29, "−0.3 to 0 eV": 0.87, "0 to 0.3 eV": 0.43, "0 to 1.5 eV": 0.68}, "shares_at_the_fermi_level_percent": {"Fe 3d": 47, "V 3d": 20, "Mn 3d": 19, "the rest": 14}, "states_at_the_fermi_level_per_eV_per_atom_of_its_element": {"V 3d": 0.51, "Mn 3d": 0.5, "Fe 3d": 0.6}}, "structure": {"cell": {"a": 5.817}, "sites": [["V", "4a", 0, 0, 0], ["Mn", "4c", 0.25, 0.25, 0.25], ["Fe", "4b", 0.5, 0.5, 0.5], ["Fe", "4d", 0.75, 0.75, 0.75]], "relaxed_in": "r²SCAN", "starting_structure": "a calculated one from the Open Quantum Materials Database"}, "ground_state": {"method": "r²SCAN", "program": "our DFT code", "energy_above_hull_meV_per_atom": 63, "magnetic_order": "ferrimagnetic"}, "notes_on_the_results": {"notes": ["Within 1.5 eV of the Fermi level the density of states, per eV and atom and averaged over about 0.1 eV, is highest (2.29) at −1.00 eV. It stays above half of that from −1.28 to −0.83 eV. Within 1.5 eV of the Fermi level it is lowest (0.37) at +0.20 eV."]}, "run_times": {"this_property": ["Our DFT code, r²SCAN single point with density of states (4 atoms, 11×11×11 k-mesh, 20×20×20 k-mesh for the density of states, spin-polarised): 1.7 min on 4 vCPUs (Intel Xeon)."]}}